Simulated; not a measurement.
{"formula": "BiTe", "space_group": "P-3m1", "property": "dilute substitutional solute", "of": {"solute": "Rh"}, "method": {"name": "r²SCAN+rVV10 supercell, relaxed in a fixed cell and corrected for its strain", "program": "dft", "known_error": "In pure non-magnetic metals, plain r²SCAN missed 22 measured heats of solution by 0.13 eV on average and up to 0.5, 32 changes of volume by 0.6 Å³ and up to 3.8, with transition metals' the worst, and 18 bindings with a vacancy by 0.07 eV and up to 0.2, and all three heats at saturation were 0.3 to 0.7 eV too high; no compound was checked."}, "notes": ["One atom of Rh took the place of one of Bi or Te in a supercell of 84 atoms that repeats every 11.7 Å, and the atoms were relaxed in the fixed cell. Each of six unlike sites was calculated.", "An element's sites are numbered in the order in which the structure lists them.", "The values leave out spin–orbit coupling."], "caution": "Some of these results are doubtful; see the notes after them.", "values": {"heat_of_solution_from_its_element_eV": null, "heat_of_solution_at_saturation_eV": null, "change_of_volume_Å3_per_solute_atom": null}, "structure": {"cell": {"a": 4.422, "c": 24.746}, "sites": [["Bi", "2c", 0, 0, 0.1277], ["Bi", "2d", "1/3", "2/3", 0.2911], ["Bi", "2d", "1/3", "2/3", 0.5335], ["Te", "2c", 0, 0, 0.3604], ["Te", "2d", "1/3", "2/3", 0.0593], ["Te", "2d", "1/3", "2/3", 0.7902]], "relaxed_in": "r²SCAN+rVV10", "starting_structure": "a measured one from the Crystallography Open Database"}, "ground_state": {"method": "r²SCAN+rVV10", "program": "dft", "energy_above_hull_meV_per_atom": 4, "magnetic_order": "none"}, "notes_on_the_results": {"notes": ["With the Rh on Te3, a check fails. It seems to shift the Fermi level of so small a supercell, which can make its energy far too high. So the numbers below are only as calculated, and none counts as a value.", "Its heat of solution on Bi2 is 0.41 eV, counted from fcc Rh (space group Fm-3m). That is for the growth of the host that favours the solute most, with a chemical potential, counted from the element at 0 K, of −0.04 eV for Bi, in equilibrium with solid Bi₄Te₃ from the Materials Project and solid Bi₂Te₃ from the Materials Project. The heat would be 0.44 eV on Bi1, 0.80 eV on Te1, 0.96 eV on Te2, 1.17 eV on Bi3 and 1.39 eV on Te3, in the growth that favours each. At saturation the heat on Bi2 is 1.27 eV, with chemical potentials, counted from the elements at 0 K, of −0.85 eV for Rh and −0.04 eV for Bi, in equilibrium with solid Bi₄Te₃ from the Materials Project, solid Bi₂Te₃ from the Materials Project and solid BiRhTe from the Materials Project. The higher the heat at saturation, the less dissolves.", "With the Rh on Bi2, relaxing moves the nearest atoms: 6 Te by 0.43 Å inwards on average. The Rh ends 0.20 Å off the site, and as nearest neighbours has 6 Te at 2.72 to 2.75 Å. By the cell's stress and the host's bulk modulus, each atom of Rh would shrink the crystal by 13.5 Å³, or 39% of a mean atom's volume. The Rh has next to no moment.", "On Bi1 the Rh would change the volume by −14.1 Å³, and has 6 Te at 2.70 to 2.76 Å. On Te1 it would change the volume by −24.3 Å³, and has 6 Bi at 2.71 to 3.11 Å. On Te2 it would change the volume by −32.0 Å³, ends 0.58 Å off the site, and has 3 Bi at 2.74 Å and 3 Te at 3.06 Å. On Bi3 it would change the volume by −24.0 Å³, ends 0.53 Å off the site, and has 3 Bi at 2.74 Å and 3 Te at 3.00 Å.", "No site between the atoms was calculated. Each cell was relaxed again after the Rh had been pushed 0.3 Å off its place, so that no symmetry could hold it. That gained no more than 0.02 eV. A lower form may still have been missed. Zero-point motion and the entropy of vibrations are left out.", "Only the neutral solute was calculated. The host's bands only touch or overlap slightly, so the real crystal may have a gap, and a charged solute may then cost less.", "The remaining notes are on the crystal's structure and ground state.", "The ground state's bands, in r²SCAN+rVV10, touch or overlap only slightly, and that functional can close a real gap.", "Spin–orbit coupling takes the ground state's density of states at the Fermi level from 0.02 to 0.07 per eV per atom."]}, "run_times": {"this_property": ["Choice of a supercell: 2 s on 16 vCPUs (AMD EPYC).", "r²SCAN+rVV10 single point (12 atoms, 168 k-points): 33 s on 4 vCPUs (AMD EPYC).", "r²SCAN+rVV10 single point, 2 runs (12 atoms, 168 k-points): 58 to 60 s each on 4 vCPUs (AMD EPYC).", "r²SCAN+rVV10 single point, 12 runs (84 atoms): from 88 s (4 k-points, spin-polarised) to 4.6 min (24 k-points) on 16 vCPUs (AMD EPYC), summing to 35 min.", "r²SCAN+rVV10 relaxation in a fixed cell, 18 runs (84 atoms, 4 k-points): from 76 s (6 steps) to 2.6 min (8 steps) on 16 vCPUs (AMD EPYC), summing to 33 min.", "Together these used 18 vCPU-hours.", "Its runs, timed or not, include those on the perfect crystal, but not any shared ones behind its elements' energies and its competing phases."]}}